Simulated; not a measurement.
{"formula": "Rb2Os3O5Cl7", "space_group": "C2/c", "property": "vacancy", "of": {"defect": "O vacancy", "site": ["O", "4a", 0, 0, 0], "charge": 0}, "method": {"name": "r²SCAN supercell, relaxed in a fixed cell", "program": "dft", "known_error": "In 25 pure metals the vacancy's energy was 0.3 eV from the measured one on average and up to 1.1 eV off, and O's in twelve oxides 0.8 eV and up to 1.9; no alloy or metallic compound was checked, and of magnetic compounds only two oxides, whose O vacancies were 0.3 and 0.9 eV too high."}, "notes": ["It is in an antiferromagnetic supercell of 102 atoms that repeats every 12.0 Å.", "In the compound the chemical potential of O is at most its element's, and wherever it is lower, the vacancy costs less by as much.", "An element's sites are numbered in the order in which the structure lists them.", "The values leave out spin–orbit coupling.", "The remaining notes are on the crystal's structure and ground state.", "Without a U, r²SCAN can turn an insulating oxide or halide with moments into a metal.", "r²SCAN can give a metal moments that are too large, or that the real one lacks, and can choose the wrong order."], "structure": {"cell": {"a": 16.961, "b": 8.518, "c": 10.511, "beta": 108.23}, "sites": [["Rb", "8f", 0.2153, 0.0438, 0.359], ["Os", "4e", 0, 0.443, 0.25], ["Os", "8f", 0.0014, 0.2108, 0.9578], ["O", "4a", 0, 0, 0], ["O", "8f", 0.0004, 0.2933, 0.1204], ["O", "8f", 0.0004, 0.4025, 0.8765], ["Cl", "4e", 0, 0.9171, 0.25], ["Cl", "8f", 0.1459, 0.2019, 0.6175], ["Cl", "8f", 0.1485, 0.2116, 0.0314], ["Cl", "8f", 0.1482, 0.4393, 0.3237]], "relaxed_in": "r²SCAN", "starting_structure": "a guess, made by putting other elements into another crystal's structure, and relaxing or resizing it with learned potentials"}, "values": {"formation_energy_with_its_atom_put_in_its_element_eV": 3.7, "the_same_with_no_atom_moved_eV": 4.26, "element_as": "O₂ molecules", "change_of_net_moment_muB": 2.1}, "ground_state": {"method": "r²SCAN", "program": "dft", "energy_above_hull_meV_per_atom": 0, "magnetic_order": "antiferromagnetic"}, "notes_on_the_results": {"notes": ["Of the sites that DFT relaxed, the cheapest is O1.", "Relaxing moves the nearest atoms: 2 Os by 0.18 Å outwards.", "A learned potential (PET-OMat) gave DFT its first guesses, and looked for other minima only at other sites. From the undistorted crystal, DFT reached the same energy. Also relaxed: O2 from its first guess, at the same energy (its largest move is Os's 0.62 Å and its shortest new contact is Os–Os at 2.65 Å); O3 from a pushed guess, 0.02 eV higher (its largest move is Os's 0.68 Å and its shortest new contact is Os–Os at 2.54 Å); O2 from the undistorted crystal, 0.13 eV higher (its largest move is Cl's 0.16 Å); O3 from its first guess, 0.16 eV higher. Part of that comparison is only on the relaxation's coarser k-points.", "The remaining notes are on the crystal's structure and ground state.", "Spin–orbit coupling takes the ground state's density of states at the Fermi level from 0.10 to 0.00 per eV per atom."]}, "run_times": {"this_property": ["The learned potential PET-OMat, relaxations of a supercell with a vacancy (101 atoms, 3 defect positions): 2.2 min on 16 vCPUs (AMD EPYC).", "r²SCAN relaxation in a fixed cell, 8 runs (8 k-points, spin-polarised): from 3.1 min (102 atoms, 6 steps) to 29 min (101 atoms, 18 steps) on 16 vCPUs (Intel Xeon), summing to 1.9 h.", "r²SCAN single point, 21 runs (spin-polarised): from 42 s (34 atoms, 81 k-points) to 23 min (101 atoms, 3×3×3 k-mesh) on 16 vCPUs, summing to 1.7 h.", "Together these used 57 vCPU-hours.", "Its runs, timed or not, include those on the perfect crystal, but not any shared ones behind its element's energy."]}}